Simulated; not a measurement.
{"material": "amorphous SiO₂/largely crystalline HfO₂ with an oxide layer of 75% Al and 25% Te", "family": "dipole layers between amorphous silica and largely crystalline hafnia", "design": {"dopant": "Al", "codopant": "Te", "share": 25}, "added_cations_1e14_per_cm2": {"Al": 5.44, "Te": 1.81}, "method": "Learned potentials made this structure. NEP89 quenched the two films, and PET-MAD relaxed them, and then, with every mass set to 25 u, melted the middle of the stack at 5000 K, held it at 3200 K for 4.5 ps, cooled it to 1400 K in 9 ps and then to 100 K, and relaxed it. r²SCAN at 500 eV (PAW, Γ point, dipole correction) then relaxed it for up to 12 steps, towards 0.12 eV/Å. Atoms tagged 0 stayed where the potentials put them, and those tagged 2 moved as one body. The undoped stacks' and crystalline oxides' values were calculated beforehand in the DFT code, with the same PAW files. A threshold shift is the vacuum step of a blank, which is the same stack with a layer of HfO₂, less this stack's.", "check_against_measurements": "This method missed its check: for six elements, differences between mean shifts were 0.32 V off, where 0.25 was allowed and predicting no change gives 0.44. That supports a large change's direction, and not its size. The other quantities are unchecked. Measured with Al alone, in other stacks: +40 mV for each 10¹⁴/cm² (Suarez-Segovia et al., IEEE Electron Device Letters), and +0.12 V for 0.56 nm of its oxide (Zheng et al., IEEE Transactions on Electron Devices, 2022). No measured shift was compared for Te.", "limits": "There is no silicon channel, gate metal or fixed charge, and the layer was put at the interface by hand. The potentials have no explicit long-range electrostatics. PET-MAD's energies favour large dipoles more than r²SCAN's do, so it probably exaggerates differences between layers. The slab's free faces can set its gap. The melt's height is fixed by an assumed volume for each oxide, which the added thickness mostly repeats.", "note": "This is one small glass. Its step scatters from glass to glass by 0.6 to 1.2 V, depending on the layer, so only the mean of many is a prediction. A state's shares are as the DFT code divides it among the atoms, and another division would give other shares.", "zero_of_the_shifts": "The blank only adds HfO₂ to HfO₂, which should shift nothing, yet its vacuum step lies 0.26 ± 0.05 V from that of the stack with no layer, for an unknown cause. So the zero of these shifts is unsure by about that much, and those from the blank were mostly more negative than the measured ones. This layer's mean shift is negative from the blank and positive from the stack with no layer, so the calculation doesn't show which way it moves a threshold.", "threshold_shift_of_all_cells_V": {"mean": -0.056, "standard_error": 0.079, "cells": 127, "mean_from_the_stack_with_no_layer": 0.21}, "r2SCAN": {"vacuum_step_hafnia_less_silica_eV": -1.498, "slab_gap_eV": 3.93, "highest_filled_state_shares": {"O": 0.93, "Si": 0.0, "Hf": 0.01, "Al": 0.05, "Te": 0.01}, "lowest_empty_state_shares": {"O": 0.43, "Si": 0.0, "Hf": 0.3, "Al": 0.01, "Te": 0.26}, "threshold_shift_V": -0.192, "largest_force_left_eV_per_angstrom": 0.038, "dopants": {"Al": {"effective_coordination_number": 4.03, "oxygen_bond_angstrom": 1.784, "share_of_its_oxygens_on_Si": 0.22, "share_of_its_oxygens_on_Hf": 0.44}, "Te": {"effective_coordination_number": 2.95, "oxygen_bond_angstrom": 1.867, "share_of_its_oxygens_on_Si": 0.0, "share_of_its_oxygens_on_Hf": 0.67}}, "Si_O_Si_bridges": 45, "oxygens_on_one_Si": 6, "O_O_bonds": 0}, "structure_from_the_learned_potentials": {"cell_angstrom": [10.5, 10.5, 29.0], "elements": "O O O O O O O O O Si O O Si Si O Si Si Si O O O O O O O Si O O O O O Si O O O O O O O O O O Si Si Si O Si O O O Si O O O Si Si O O Si Si Si O Si O Si Si O O Si O Si Si O Hf O O O O O O O Hf Hf O O O Hf Hf O Hf O O O Hf Hf O Hf O O O Hf O O O O O O Hf O O O O Hf O O Hf O Hf Hf O O O O Hf O Hf O O O O O Hf O Hf Hf O Hf Hf O Hf O Hf O O O Al O Te Al O O O O O O O O Te Al O Al O O Al Al", "tags": "100100010010101110101101110110001101111000110010000000101110111110110000222121121221112121122211111112121211212221111122122112111222221221222122111111111111111111111", "positions_angstrom": [[2.48, 2.515, 10.417], [7.977, 2.748, 6.992], [0.426, 9.484, 7.574], [2.085, 0.061, 17.835], [2.584, 2.646, 5.864], [4.185, 0.449, 6.325], [9.515, 9.741, 5.387], [1.686, 5.913, 10.009], [2.039, 4.202, 7.891], [7.746, 1.691, 8.187], [2.382, 9.826, 12.62], [6.371, 1.012, 7.73], [3.335, 1.81, 9.209], [0.568, 9.525, 5.948], [8.142, 1.151, 16.02], [5.095, 4.372, 9.345], [1.608, 6.099, 11.616], [9.56, 9.828, 8.362], [6.646, 9.557, 10.291], [1.297, 8.131, 5.45], [8.51, 6.06, 10.299], [4.262, 0.61, 9.807], [8.597, 4.931, 5.75], [8.373, 8.128, 11.872], [7.711, 2.157, 9.752], [2.473, 3.052, 11.96], [0.085, 3.268, 6.362], [8.205, 5.745, 12.928], [5.135, 4.303, 10.973], [8.351, 9.051, 7.606], [9.152, 0.88, 8.192], [5.559, 10.349, 6.983], [3.929, 2.804, 12.653], [0.056, 6.477, 11.974], [2.138, 6.81, 7.626], [4.246, 8.799, 10.928], [9.41, 9.345, 9.886], [6.363, 2.047, 11.881], [1.997, 4.599, 12.181], [9.245, 4.48, 8.334], [2.243, 1.184, 8.017], [7.773, 6.522, 7.701], [8.939, 6.598, 11.769], [5.655, 7.903, 14.66], [9.147, 3.828, 6.826], [1.614, 5.299, 5.568], [5.419, 3.308, 12.224], [8.038, 7.598, 5.365], [1.598, 0.23, 5.615], [6.657, 4.666, 8.961], [1.607, 3.85, 6.372], [4.051, 5.562, 8.884], [10.165, 6.702, 6.73], [6.602, 9.758, 5.844], [7.903, 1.854, 11.357], [1.216, 6.734, 6.291], [1.38, 2.162, 12.79], [5.819, 6.488, 13.873], [5.073, 9.677, 9.826], [2.69, 1.112, 6.447], [6.964, 5.365, 13.915], [2.636, 7.2, 12.239], [8.142, 9.424, 10.931], [7.249, 8.38, 14.911], [3.459, 8.645, 12.384], [8.066, 5.465, 8.882], [4.441, 2.97, 8.758], [8.323, 0.318, 11.719], [8.619, 6.443, 6.329], [5.19, 9.317, 8.215], [2.451, 5.576, 8.639], [8.099, 9.102, 5.995], [5.517, 3.935, 21.818], [4.047, 7.436, 23.205], [2.752, 2.188, 23.58], [4.136, 2.226, 20.099], [5.194, 9.185, 23.631], [6.902, 5.697, 20.01], [9.458, 4.354, 17.648], [8.046, 3.937, 21.628], [4.271, 4.984, 16.092], [6.634, 5.685, 22.109], [1.383, 2.188, 22.105], [9.122, 2.234, 19.307], [9.707, 7.75, 18.448], [5.964, 0.559, 18.482], [1.384, 9.187, 22.103], [8.564, 8.079, 16.392], [10.445, 2.185, 23.632], [3.14, 0.558, 19.513], [4.748, 7.083, 18.645], [2.752, 9.19, 23.578], [2.75, 5.691, 23.579], [4.047, 0.435, 23.208], [8.196, 4.026, 19.391], [6.833, 2.326, 19.965], [2.802, 3.759, 19.434], [1.428, 2.098, 19.827], [9.467, 5.658, 19.806], [1.798, 4.552, 17.615], [5.737, 8.998, 17.839], [2.797, 7.437, 21.621], [4.167, 9.354, 19.235], [5.192, 5.684, 23.631], [0.38, 1.662, 16.965], [8.001, 5.688, 23.584], [6.794, 4.062, 17.941], [5.415, 2.55, 18.397], [0.267, 3.938, 21.819], [1.689, 9.17, 19.98], [0.268, 7.438, 21.818], [10.445, 9.187, 23.631], [9.298, 7.437, 23.211], [7.746, 9.497, 17.659], [10.092, 9.471, 16.283], [5.589, 5.707, 17.439], [10.35, 0.895, 14.154], [0.668, 9.195, 18.062], [4.046, 3.934, 23.209], [8.047, 0.437, 21.626], [9.865, 6.408, 16.262], [8.003, 2.189, 23.586], [8.049, 7.436, 21.626], [0.225, 5.894, 18.232], [1.83, 5.668, 19.906], [6.634, 2.187, 22.111], [4.461, 4.479, 18.735], [7.013, 9.067, 19.991], [2.454, 2.927, 15.437], [2.797, 0.437, 21.622], [5.519, 0.437, 21.818], [9.3, 0.435, 23.209], [0.268, 0.437, 21.814], [1.382, 5.688, 22.105], [3.024, 7.566, 19.518], [5.194, 2.186, 23.635], [6.635, 9.186, 22.108], [7.837, 0.45, 19.373], [5.521, 7.436, 21.817], [9.297, 3.936, 23.212], [8.003, 9.189, 23.583], [8.074, 7.27, 19.596], [2.794, 3.937, 21.624], [10.444, 5.687, 23.633], [5.48, 10.074, 16.095], [9.849, 0.713, 15.826], [7.508, 5.202, 15.44], [6.371, 1.027, 15.286], [10.153, 2.565, 13.455], [8.996, 2.731, 12.143], [7.208, 7.069, 17.705], [9.894, 10.455, 19.011], [3.312, 2.131, 17.894], [6.206, 4.02, 13.433], [9.941, 3.722, 14.73], [5.605, 2.334, 16.337], [5.16, 7.589, 16.203], [2.45, 4.718, 15.774], [2.241, 1.461, 16.548], [1.762, 7.444, 17.938], [1.63, 0.508, 13.68], [4.582, 8.634, 13.622], [2.347, 0.394, 15.208], [9.173, 4.74, 15.902], [0.102, 1.588, 18.722]]}, "structure_after_r2SCAN": {"cell_angstrom": [10.5, 10.5, 29.0], "elements": "O O O O O O O O O Si O O Si Si O Si Si Si O O O O O O O Si O O O O O Si O O O O O O O O O O Si Si Si O Si O O O Si O O O Si Si O O Si Si Si O Si O Si Si O O Si O Si Si O Hf O O O O O O O Hf Hf O O O Hf Hf O Hf O O O Hf Hf O Hf O O O Hf O O O O O O Hf O O O O Hf O O Hf O Hf Hf O O O O Hf O Hf O O O O O Hf O Hf Hf O Hf Hf O Hf O Hf O O O Al O Te Al O O O O O O O O Te Al O Al O O Al Al", "tags": "100100010010101110101101110110001101111000110010000000101110111110110000222121121221112121122211111112121211212221111122122112111222221221222122111111111111111111111", "positions_angstrom": [[2.45, 2.562, 10.325], [7.977, 2.748, 6.992], [0.426, 9.484, 7.574], [1.661, 0.024, 17.534], [2.584, 2.646, 5.864], [4.185, 0.449, 6.325], [9.515, 9.741, 5.387], [1.604, 5.859, 9.972], [2.039, 4.202, 7.891], [7.746, 1.691, 8.187], [2.144, 9.814, 12.336], [6.371, 1.012, 7.73], [3.337, 1.824, 9.17], [0.568, 9.525, 5.948], [7.768, 1.05, 15.619], [5.088, 4.356, 9.298], [1.493, 6.047, 11.569], [9.56, 9.828, 8.362], [6.573, 9.51, 10.332], [1.297, 8.131, 5.45], [8.489, 6.121, 10.261], [4.26, 0.638, 9.8], [8.597, 4.931, 5.75], [8.364, 8.149, 11.884], [7.632, 2.173, 9.719], [2.362, 3.021, 11.879], [0.085, 3.268, 6.362], [8.014, 5.742, 12.822], [5.05, 4.237, 10.918], [8.351, 9.051, 7.606], [9.152, 0.88, 8.192], [5.559, 10.349, 6.983], [3.798, 2.718, 12.588], [-0.046, 6.394, 11.985], [2.138, 6.81, 7.626], [4.092, 8.764, 10.764], [9.369, 9.347, 9.884], [6.229, 1.961, 11.813], [1.921, 4.57, 12.159], [9.245, 4.48, 8.334], [2.243, 1.184, 8.017], [7.773, 6.522, 7.701], [8.856, 6.602, 11.752], [5.362, 7.856, 14.396], [9.147, 3.828, 6.826], [1.614, 5.299, 5.568], [5.282, 3.222, 12.149], [8.038, 7.598, 5.365], [1.598, 0.23, 5.615], [6.657, 4.666, 8.961], [1.607, 3.85, 6.372], [4.051, 5.562, 8.884], [10.165, 6.702, 6.73], [6.602, 9.758, 5.844], [7.783, 1.847, 11.304], [1.216, 6.734, 6.291], [1.196, 2.128, 12.584], [5.534, 6.455, 13.562], [5.024, 9.678, 9.801], [2.69, 1.112, 6.447], [6.711, 5.376, 13.723], [2.49, 7.182, 12.138], [8.095, 9.423, 10.921], [6.941, 8.337, 14.622], [3.248, 8.649, 12.179], [8.066, 5.465, 8.882], [4.442, 2.966, 8.681], [8.249, 0.333, 11.68], [8.619, 6.443, 6.329], [5.19, 9.317, 8.215], [2.451, 5.576, 8.639], [8.099, 9.102, 5.995], [5.113, 3.835, 21.469], [3.644, 7.336, 22.856], [2.348, 2.089, 23.231], [3.756, 2.136, 19.763], [4.79, 9.085, 23.282], [6.505, 5.595, 19.652], [9.102, 4.304, 17.365], [7.643, 3.837, 21.279], [3.896, 4.882, 15.796], [6.23, 5.585, 21.76], [0.979, 2.089, 21.756], [8.729, 2.132, 18.928], [9.342, 7.673, 18.153], [5.58, 0.462, 18.166], [0.98, 9.087, 21.754], [8.226, 7.984, 16.101], [10.041, 2.085, 23.283], [2.759, 0.476, 19.183], [4.39, 7.0, 18.336], [2.349, 9.09, 23.229], [2.347, 5.592, 23.23], [3.643, 0.336, 22.859], [7.811, 3.928, 19.054], [6.448, 2.244, 19.621], [2.438, 3.669, 19.096], [1.032, 2.016, 19.491], [9.08, 5.572, 19.516], [1.425, 4.471, 17.286], [5.375, 8.905, 17.539], [2.393, 7.337, 21.272], [3.763, 9.265, 18.875], [4.788, 5.585, 23.282], [-0.01, 1.588, 16.628], [7.598, 5.588, 23.236], [6.423, 3.956, 17.59], [5.042, 2.451, 18.041], [-0.137, 3.838, 21.47], [1.301, 9.064, 19.64], [-0.136, 7.338, 21.469], [10.042, 9.087, 23.282], [8.894, 7.337, 22.862], [7.393, 9.431, 17.338], [9.736, 9.39, 15.954], [5.234, 5.619, 17.132], [10.117, 0.869, 13.893], [0.304, 9.1, 17.736], [3.642, 3.835, 22.86], [7.644, 0.337, 21.277], [9.592, 6.367, 15.978], [7.6, 2.089, 23.237], [7.645, 7.336, 21.278], [-0.124, 5.822, 17.969], [1.435, 5.579, 19.571], [6.231, 2.088, 21.762], [4.092, 4.394, 18.413], [6.609, 8.962, 19.645], [2.075, 2.877, 15.128], [2.393, 0.338, 21.273], [5.115, 0.338, 21.47], [8.896, 0.336, 22.86], [-0.135, 0.337, 21.466], [0.979, 5.589, 21.756], [2.658, 7.481, 19.18], [4.79, 2.086, 23.286], [6.231, 9.087, 21.759], [7.467, 0.352, 19.028], [5.117, 7.336, 21.468], [8.893, 3.836, 22.863], [7.599, 9.09, 23.234], [7.695, 7.167, 19.269], [2.391, 3.838, 21.275], [10.041, 5.588, 23.284], [5.143, 9.954, 15.786], [9.477, 0.617, 15.505], [7.213, 5.269, 15.263], [5.989, 0.896, 14.942], [10.006, 2.572, 13.287], [8.836, 2.801, 12.023], [6.848, 7.006, 17.397], [9.522, 10.361, 18.684], [2.942, 2.058, 17.567], [6.058, 3.952, 13.346], [9.759, 3.752, 14.522], [5.247, 2.198, 15.996], [4.83, 7.477, 15.9], [2.075, 4.663, 15.462], [1.865, 1.406, 16.234], [1.414, 7.363, 17.603], [1.379, 0.452, 13.426], [4.348, 8.681, 13.408], [2.111, 0.31, 14.939], [8.887, 4.731, 15.639], [-0.276, 1.486, 18.383]]}, "run_times": ["melt and quench of 2 cells with the learned potential PET-MAD, 64 runs (165 atoms): 1,908 to 4,987 s each on 4 vCPUs (AMD EPYC, Intel Xeon).", "r²SCAN relaxation, 128 runs (165 atoms): 108 to 736 s each on 16 vCPUs (AMD EPYC, Intel Xeon).", "HSE06 single point, 4 runs (165 atoms): 373 to 729 s each on 16 vCPUs (AMD EPYC, Intel Xeon)."]}